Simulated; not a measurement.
{"formula": "CsMnTiOF5", "space_group": "Imma", "property": "magnetic ground state among collinear orders", "method": {"name": "r²SCAN+U (U = 1.7 eV on Mn and 1.4 eV on Ti)", "program": "dft", "known_error": "On oxides and halides with a U in our tests, it told rightly whether a magnet has a net moment or is an antiferromagnet in 158 of 184, missed measured ordered moments by 0.3 μB on average, and gave an order to 10 of 11 that really have none. Its competing phases and elements may have used any of our builds. Put on one zero, their energies agreed within 0.13 meV per atom in nine of ten, but about one magnetic run in fifty ended in another state."}, "notes": ["The moments are spins alone, and a site's is that within a sphere whose radius is about 0.4 of its atom's shortest bond.", "In our tests on five chlorides and bromides, the gap in r²SCAN with a U was up to 1.5 eV too narrow. We have tested no fluoride, whose gap may be several eV too narrow."], "caution": "Some of these results are doubtful; see the notes after them.", "values": {"magnetic_order": "antiferromagnetic", "kind_of_order_is_decided_in_this_method": true, "net_moment_μB_per_formula_unit": 0.0, "site_moments_μB": {"Mn": [4.22, -4.22]}, "list_of_orders": [{"order": "the ground state's order (spins opposed in all of the Mn–Mn pairs at 3.77 Å and none at 6.42 Å)", "energy_meV_per_magnetic_atom": -7.3}, {"order": "spins opposed in all of the Mn–Mn pairs at 3.77 Å and half at 6.42 Å", "energy_meV_per_magnetic_atom": -7.1}, {"order": "spins opposed in all of the Mn–Mn pairs at 3.77 Å and all at 6.42 Å", "energy_meV_per_magnetic_atom": -6.9}, {"order": "spins opposed in half of the Mn–Mn pairs at 3.77 Å and half at 6.42 Å", "energy_meV_per_magnetic_atom": -3.7}, {"order": "parallel spins", "energy_meV_per_magnetic_atom": 0}]}, "structure": {"cell": {"a": 7.331, "b": 7.54, "c": 10.536}, "sites": [["Cs", "4e", 0, 0.25, 0.61], ["Mn", "4a", 0, 0, 0], ["Ti", "4c", 0.25, 0.25, 0.25], ["O", "4e", 0, 0.25, 0.2762], ["F", "4e", 0, 0.25, 0.9185], ["F", "16j", 0.2235, 0.0681, 0.1213]], "relaxed_in": "r²SCAN+U (U = 1.7 eV on Mn and 1.4 eV on Ti)", "starting_structure": "a calculated one from the Materials Project"}, "ground_state": {"method": "r²SCAN+U", "program": "dft", "energy_above_hull_meV_per_atom": 22}, "notes_on_the_results": {"notes": ["By their coarse meshes of k-points, the list's energies can be several meV off.", "Spins are opposed in all of the Mn–Mn pairs at 3.77 Å. The spins form alternating (010) layers, 3.8 Å apart.", "This is the lowest state found from seven collinear starts. The list's distances and energies, per Mn, are from rougher runs with fewer k-points, on the structure relaxed from parallel spins. With the full k-points, and relaxed only where that promised a gain, this state lies 7.3 meV per Mn below parallel spins. Relaxing this order promised next to no gain, so its structure is the one to which the parallel start relaxed. The list leaves out further states, from −0.3 up."]}}